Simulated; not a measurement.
{"formula": "KSb2F7", "space_group": "P2_1/c", "property": "Bader charges", "method": {"name": "r²SCAN+rVV10, with Bader's analysis of the density", "program": "our DFT code", "known_error": "In our tests on over 100 crystals, our DFT code's and VASP's mean charges of an element differed by 0.01 e in the median, and by about 0.3 e at most, in perchlorates, where our DFT code's match a calculation with all the electrons."}, "notes": ["Sites are numbered by element in the order of the structure's list, and are given only where an element's atoms differ by 0.05 e or more.", "A Bader charge is not an oxidation state: in a salt it's usually smaller, and in an alloy it also counts how the atoms share the space.", "Our own script averages the atoms' charges, and gives any maximum of the density on a bond between two like atoms of a non-metal or metalloid to those atoms.", "The values leave out spin–orbit coupling.", "The remaining notes are on the crystal's structure and ground state.", "The gap of a halide in r²SCAN+rVV10 is typically 25 to 35% too narrow, by our tests."], "structure": {"cell": {"a": 10.189, "b": 7.578, "c": 8.396, "beta": 101.26}, "sites": [["K", "4e", 0.0724, 0.1623, 0.3299], ["Sb", "4e", 0.253, 0.6828, 0.485], ["Sb", "4e", 0.4047, 0.1736, 0.657], ["F", "4e", 0.0928, 0.6629, 0.9573], ["F", "4e", 0.1251, 0.5087, 0.3756], ["F", "4e", 0.1997, 0.6139, 0.6867], ["F", "4e", 0.2146, 0.2091, 0.6333], ["F", "4e", 0.3446, 0.5834, 0.1887], ["F", "4e", 0.3778, 0.0986, 0.429], ["F", "4e", 0.385, 0.0796, 0.0453]], "relaxed_in": "r²SCAN+rVV10", "starting_structure": "a measured one from the Crystallography Open Database"}, "values": {"mean_charges_e": {"K": 0.91, "Sb": 2.22, "F": -0.77}, "charges_of_unlike_sites_e": {"F1": -0.76, "F2": -0.75, "F3": -0.75, "F4": -0.74, "F5": -0.8, "F6": -0.76, "F7": -0.79}, "mean_basin_volumes_Å3": {"K": 18.4, "Sb": 18.2, "F": 14.9}}, "ground_state": {"method": "r²SCAN+rVV10", "program": "our DFT code", "energy_above_hull_meV_per_atom": 0, "magnetic_order": "none"}, "notes_on_the_results": {"notes": ["The remaining notes are on the crystal's structure and ground state.", "Its volume ends 6% smaller than in the measured structure from which it began. The calculation leaves out thermal and zero-point expansion."]}, "run_times": {"this_property": ["Our DFT code, r²SCAN+rVV10 single point with Bader charges (40 atoms, 60 k-points): 31 s on 16 vCPUs (AMD EPYC)."]}}